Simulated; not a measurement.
{"step": "SiCl3N(CH3)2* → SiCl2N(CH3)2* + Cl*", "face": "CoSi₂(110)", "about": "Part of a network of reactions for the thermal atomic layer deposition of CoSi2 on itself. The slab was cut from the crystal at rev-vdW-DF2's lattice (a = 5.349 Å), and is 7.6 Å thick, with its lowest 60% of atoms held and Co and Si outermost. In rev-vdW-DF2 its surface energy is 16% above that of the lowest face that was tried, (111), at chemical potentials midway between those of the film's equilibria with its two neighbouring solids. In rev-vdW-DF2's tests of this slab with Cl, CO and an adatom, a finer k-mesh than the energies' moved an energy of adsorption by up to 0.03 eV (1.8%), a wider cell (where the site was the same) by 0.02 eV (1.3%), and more held layers by 0.03 eV (1.8%), where the percentages are of those energies' mean size.", "method": "Plane-wave PAW DFT in our DFT code. rev-vdW-DF2 made the structures and vibrations, from starts that learned potentials proposed, and r²SCAN+rVV10, optB88-vdW and RPBE are single points on those structures. optB88-vdW is close kin to rev-vdW-DF2, so their agreement shows little, and RPBE has no dispersion, so it binds large fragments too weakly. A star marks what is adsorbed. Each fragment is alone in its cell on a clean face, where a film that grows is crowded and rough. Energies are electronic, with no zero-point energy unless they say so. The slab is Co30Si60, with its lowest 54 atoms held, in a cell of 1.21 nm² by 27.5 Å, with a dipole correction. Its k-mesh is 2×2 shifted for structures and 3×3 shifted for energies, which are extrapolated from a Gaussian smearing of 0.2 eV. Each energy had a search for lower electronic states. rev-vdW-DF2's also tested for a magnet, and the other methods have spin only where it found one. Wavenumbers are with the slab held still, so by the reduced mass the stretch of a bond to one of its atoms is too low, by up to about half where that atom is much the lighter. Reactants and products are each at their lowest found, and apart, from runs that aren't among those timed here. For a metal complex that any cycle doses, a whole silane, H2, O2, O3 and N2O, that is only among the forms in which it lands from the gas. Free molecules and solids were relaxed in rev-vdW-DF2 too, in cells and meshes of their own, and each method has one cutoff for them and the slab. Atoms count as bonded within 1.22 times the sum of their covalent radii plus 0.1 Å, and hollows of different stacking aren't told apart.", "search": "The learned potential PET-MAD began 18 scans and 40 guesses with the bonds half made, and refined the lowest, which it also tried at 24 other places. Another learned potential climbed from 32 copies of the lowest tops. DFT tried 1 of the lowest paths, and a lower one may exist. Moves between sites and conformers are taken to be faster than the step. One calculator jumped between all these structures, which is the likely cause of any warning on its trajectory's energy.", "known_errors": ["Against 15 barriers of small molecules on Ru, Rh, Ir and NiAl, derived from measurements (three are those of functionals that match molecular beams, one of them RPBE), the mean absolute error was 0.41 eV (46% of the mean size) in rev-vdW-DF2, 0.50 (55%) in r²SCAN+rVV10, 0.35 (39%) in optB88-vdW and 0.16 (18%) in RPBE. On average rev-vdW-DF2 put the 7 from the gas 0.56 eV (77%) too low, the 5 splittings on the surface 0.29 eV (31%) too low and the 3 recombinations 0.28 eV (22%) too high. In rev-vdW-DF2, 29 differences between them of over 0.2 eV (0.87 on average) were 58% off, and 86% had the right sign. So rev-vdW-DF2 missed our pass mark (0.2 eV and 25%, with differences under 50% off and 85% right in sign). RPBE met it. Trends between faces are barely tested. No measured case had a halogen, a precursor or a large ligand, or was on Mo or a silicide.", "A random 162 steps were searched again on PET-MAD alone, about three times as hard and from another seed. In rev-vdW-DF2 its top was over 0.1 eV lower (about 14% of a typical barrier) in 24, and that much higher in 11. Only 10 of the lower ones were converged saddles that lead to the products, and those were at most 0.5 eV lower.", "As a test of the program alone, VASP made r²SCAN+rVV10 single points on the same structures for 1099 steps of smaller fragments without spin. Its barriers differed from our DFT code's by a mean 0.004 eV (0.6% of their mean size), and by at most 0.03."], "outcome": "The top is a saddle that was converged on DFT's forces, with a negative curvature along its mode. DFT relaxations from its two sides gave the structures before and after it. Those could stop at 0.05 eV/Å, so either may be a shelf and no true minimum.", "top_above_the_reactants_eV": {"rev-vdW-DF2": 0.37, "r²SCAN+rVV10": 0.36, "optB88-vdW": 0.48, "RPBE": 0.82, "range": "0.46 eV, 91% of their mean size (0.12 eV without RPBE)"}, "top_above_the_free_molecule_eV": {"rev-vdW-DF2": -0.34, "r²SCAN+rVV10": -0.45, "optB88-vdW": -0.37, "RPBE": 1.2, "range": "1.65 eV, 280% of their mean size (0.11 eV without RPBE)", "signs": "differ, but only by RPBE's"}, "reaction_energy_eV": {"rev-vdW-DF2": -1.01, "r²SCAN+rVV10": -1.17, "optB88-vdW": -0.88, "RPBE": -0.54, "range": "0.63 eV, 70% of their mean size (0.29 eV without RPBE)", "signs": "agree"}, "rates": {"about": "By transition-state theory, at kT/h over the highest in free energy of the top and the two sides, with no tunnelling, diffusion or count of equivalent paths. Where two fragments meet, a constant is per site, and is to be multiplied by both coverages. The adsorbate's atoms vibrate harmonically on a rigid slab, with imaginary modes and those under 50 cm⁻¹ raised to that, which understates the entropy of what is loosely bound.", "°C": [200, 300, 400], "forward": {"rev-vdW-DF2_zero_point_change_to_the_top_eV": 0.01, "rev-vdW-DF2_prefactor_over_the_top_at_300_°C_per_s": "1.4e+11", "log10_rate_constant_per_s": {"rev-vdW-DF2": [7.1, 7.8, 8.3], "r²SCAN+rVV10": [7.3, 7.9, 8.4], "optB88-vdW": [6.0, 6.9, 7.5], "RPBE": [2.3, 3.8, 4.9], "range": [5.0, 4.1, 3.5], "range_without_RPBE": [1.3, 1.0, 0.9]}}, "backward": {"rev-vdW-DF2_zero_point_change_to_the_top_eV": 0.0, "rev-vdW-DF2_prefactor_over_the_top_at_300_°C_per_s": "4.2e+12", "log10_rate_constant_per_s": {"rev-vdW-DF2": [-2.0, 0.6, 2.4], "r²SCAN+rVV10": [-3.6, -0.8, 1.2], "optB88-vdW": [-1.8, 0.8, 2.5], "RPBE": [-1.9, 0.7, 2.5], "range": [1.8, 1.6, 1.3], "range_without_RPBE": [1.8, 1.6, 1.3]}}, "from_the_gas": {"about": "Of an ideal gas that is trapped at every collision, and then either leaves or takes this step, on 15 sites a nm².", "collisions_per_site_and_s_at_10_Pa": [6000.0, 5500.0, 5100.0], "log10_chance_per_collision": {"rev-vdW-DF2": [-3.4, -3.8, -4.1], "r²SCAN+rVV10": [-2.2, -2.9, -3.3], "optB88-vdW": [-3.0, -3.5, -3.9], "RPBE": [-19.8, -17.4, -15.7], "range": [17.6, 14.5, 12.4], "range_without_RPBE": [1.2, 0.9, 0.8]}}}, "in_rev-vdW-DF2": {"apart": {"SiCl3N(CH3)2*": "Cl to 1 Co", "SiCl2N(CH3)2*": "N to 1 Si; Si to 1 Co and 1 Si", "Cl*": "Cl to 1 Co and 1 Si"}, "along_the_path": {"before": {"eV_against_the_top_on_the_structures_mesh": -0.3, "parting_Si10–Cl11_Å": 2.05, "bonded": "no bond to the slab"}, "top": {"eV_against_the_top_on_the_structures_mesh": 0.0, "parting_Si10–Cl11_Å": 2.21, "bonded": "N to 1 Co; Si to 1 Si; Cl to 1 Co"}, "after": {"eV_against_the_top_on_the_structures_mesh": -1.04, "parting_Si10–Cl11_Å": 4.55, "bonded": "N to 1 Co; Si to 1 Co and 1 Si; Cl to 1 Co and 1 Si"}}, "at_the_top": {"bonds_to_the_slab_Å": {"N5–Co(s)": [2.14], "Si10–Si(s)": [2.81], "Cl11–Co(s)": [2.38]}, "own_bonds_Å": {"C1–N5": 1.49, "N5–C6": 1.49, "N5–Si10": 1.8, "Si10–Cl11": 2.21, "Si10–Cl12": 2.1, "Si10–Cl13": 2.12}, "bader_charge_e": -0.19, "bader_charges_e": {"C1": 0.28, "N5": -1.36, "C6": 0.28, "Si10": 2.53, "Cl11": -0.65, "Cl12": -0.72, "Cl13": -0.72}, "work_function_eV": {"clean": 5.09, "with_it": 4.86}, "d_band_centre_of_the_bonded_atoms_when_clean_eV": -1.17, "largest_move_of_a_slab_atom_Å": 0.28, "wavenumbers_cm-1": "63i 39 58 64 85 98 121 156 202 221 226 238 250 265 295 305 394 416 477 502 627 876 985 1070 1088 1133 1202 1383 1409 1416 1427 1436 1445 2926 2933 2992 3003 3027 3032", "structure_Å": "C1 0.00 0.00 2.94; H2 0.89 -0.52 2.55; H3 0.00 -0.01 4.04; H4 0.04 1.04 2.58; N5 -1.21 -0.69 2.42; C6 -1.27 -2.04 3.06; H7 -1.26 -1.93 4.16; H8 -0.39 -2.61 2.74; H9 -2.17 -2.58 2.75; Si10 -2.73 0.25 2.68; Cl11 -2.63 2.43 2.42; Cl12 -4.48 -0.90 2.67; Cl13 -2.65 0.50 4.79; Co(s) -1.34 -0.70 0.28; Si(s) -3.19 0.63 -0.06; Co(s) -2.62 2.85 0.07"}}, "notes": ["SiCl3N(CH3)2* is taken as it lands from the gas, with no full bond from its Si to the slab. A form with one may be much lower, and may be the one in which it lands on another face.", "In RPBE the reactant lies above the free molecule at this structure, so that method's rates here mean little."], "run_times": ["a search for a fragment's poses with the learned potential PET-MAD (103 atoms): 935 s on 16 vCPUs (Intel Xeon).", "a search for a step's saddles with the learned potential PET-MAD (103 atoms): 4,115 s on 16 vCPUs (AMD EPYC).", "rev-vdW-DF2 search for a saddle and its ends in our DFT code, with the learned potential PET-MAD choosing the steps (103 atoms): 566 s on 16 vCPUs (AMD EPYC).", "rev-vdW-DF2 relaxation of a slab in our DFT code (90 atoms): 25 s on 16 vCPUs (AMD EPYC).", "rev-vdW-DF2 single point on a slab in our DFT code, with a search for lower electronic states, 3 runs (90 to 103 atoms): 54 to 549 s each on 16 vCPUs (Intel Xeon).", "r²SCAN+rVV10 single point on a slab in our DFT code, with a search for lower electronic states, 2 runs (90 to 103 atoms): 262 to 268 s each on 16 vCPUs (AMD EPYC, Intel Xeon).", "optB88-vdW single point on a slab in our DFT code, with a search for lower electronic states, 2 runs (90 to 103 atoms): 72 to 86 s each on 16 vCPUs (AMD EPYC).", "RPBE single point on a slab in our DFT code, with a search for lower electronic states, 2 runs (90 to 103 atoms): 65 s each on 16 vCPUs (AMD EPYC).", "searches for saddles and their ends with a learned potential, and not DFT (103 atoms): 29 s on one shared H100.", "rev-vdW-DF2 force constants of an adsorbate by finite differences in our DFT code, 3 runs (103 atoms): 570 to 1,014 s each on 16 vCPUs (AMD EPYC, Intel Xeon)."]}